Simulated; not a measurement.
{"formula": "ZrTiPdAg", "space_group": "P4mm", "property": "electric field gradients and quadrupole couplings", "method": {"name": "r²SCAN", "program": "our DFT code", "known_error": "In our tests on 74 crystals, none a known magnet or with a U, 83 quadrupole couplings lay typically 10% from the measured ones, but small ones can be far off, and in four salts with nearly degenerate d orbitals Fe's Mössbauer splittings were mostly 1.6 to 3 times too large."}, "notes": ["The gradients are for atoms at rest. Vzz is the tensor's principal value of largest size. A coupling is the size of eQVzz/h, for the isotope's tabulated quadrupole moment Q (Stone, IAEA, INDC(NDS)-0833, 2021).", "The gradient at Pd is what is left of large parts that cancel. In our repeats of gradients over 0.3 × 10²¹ V/m² that passed our other checks, our DFT code's and VASP's sizes differed by over a quarter at 3 of 36 sites of Pd and 12 of 55 of Pt.", "The gradients are those of the magnetic state, whose order, uneven filling of the orbitals or slight distortion can give a site a gradient or an asymmetry that the structure's symmetry forbids. Where it makes a site's atoms differ, the largest is given. An NQR line leaves out the hyperfine field of that order, which would split it."], "caution": "Some of these results are doubtful; see the notes after them.", "structure": {"cell": {"a": 3.35, "c": 6.332}, "sites": [["Zr", "1a", 0, 0, 0], ["Ti", "1b", 0.5, 0.5, 0.2894], ["Pd", "1b", 0.5, 0.5, 0.7665], ["Ag", "1a", 0, 0, 0.5165]], "relaxed_in": "r²SCAN", "starting_structure": "a calculated one from the Alexandria database"}, "values": {"sites": {"Zr": {"Vzz_1e21_V_per_m2": 2.26, "asymmetry": 0.0, "isotope": "91Zr", "quadrupole_coupling_size_MHz": 9.62, "highest_NQR_line_MHz": 2.88}, "Ti": {"Vzz_1e21_V_per_m2": 1.58, "asymmetry": 0.0, "Vzz_axis": "along c (towards a neighbouring Pd)", "isotope": "49Ti", "quadrupole_coupling_size_MHz": 9.46, "highest_NQR_line_MHz": 2.03}, "Pd": {"Vzz_1e21_V_per_m2": -8.3, "asymmetry": 0.0, "isotope": "105Pd", "quadrupole_coupling_size_MHz": 132, "highest_NQR_line_MHz": 39.7}, "Ag": {"Vzz_1e21_V_per_m2": -6.57, "asymmetry": 0.0}}}, "ground_state": {"method": "r²SCAN", "program": "our DFT code", "energy_above_hull_meV_per_atom": 42, "magnetic_order": "antiferromagnetic"}, "notes_on_the_results": {"notes": ["At Zr, Pd and Ag, a coarser mesh of k-points may change the gradient by up to a quarter, or by 0.04 × 10²¹ V/m² where it is small.", "The remaining notes are on the crystal's structure and ground state.", "Only some starts reach its moments, and DFT often gives such a metal moments that the real one lacks, so this one's may not be real."]}, "run_times": {"this_property": ["Our DFT code, r²SCAN single point with electric field gradients, 2 runs (8 atoms, spin-polarised): 43 s (1,600 k-points) and 77 s (3,087 k-points) on 16 vCPUs (AMD EPYC)."]}}